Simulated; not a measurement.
{"molecule": "CrO2(OH)(OiPr)", "what": "The cross section and rate for the ionisation of hydroxo(isopropoxo)dioxochromium by electrons, with its polarisability, in the gas", "formula": "C3H8CrO4", "ligands": {"OH": "hydroxo", "OiPr": "isopropoxo"}, "about": "Each species is calculated as one molecule in vacuum, in its lowest form found. Molecules are chosen to fill series, and some have never been made.", "method": {"structure": "The lowest form found of the neutral, a singlet, from starts that the learned potential OrbMol-v2 proposed. It was relaxed in ωB97X-D3(BJ), in PySCF.", "cross_section": "The binary-encounter-Bethe (BEB) model of Kim and Rudd (Phys. Rev. A 50, 3954), a formula with no fitted constant, on the binding and kinetic energies of Hartree–Fock orbitals from PySCF 2.15.1. Those are in def2-TZVP. The level with the largest share (94%) of the orbital that ωB97X-D3(BJ)'s ion lacks is moved to ωB97M-V's vertical ionisation energy, as is any that lies above that, and the others keep Hartree–Fock's energies, which are often too deep. The rates depend strongly on those levels, so they're rougher than the peak. It's the total over all the ions that a collision gives, but leaves out excitation followed by autoionisation. Orbitals of like energies are listed together. Atoms beyond Ne have that basis uncontracted, and SBKJC core potentials, after Huo and Kim (Chem. Phys. Lett. 319, 576). Ionisation from those cores is left out.", "on_G₀W₀'s_levels": "The same sum, on ωB97X-D3(BJ)'s orbitals in that basis, with their binding energies from PySCF's G₀W₀ (density-fitted, by analytic continuation), and with no level moved. Each estimates a band of the photoelectron spectrum, without spin–orbit coupling, though beyond about 20 eV a real band often breaks up into satellites. Levels that DFT puts deeper than 40 eV only keep DFT's energies, and are marked so. A level's make-up is Löwdin's, in the free atoms' orbitals.", "dipole_and_polarisability": "ωB97M-V without its VV10 term, in PySCF, with all electrons in x2c-TZVPPall and diffuse functions. The polarisability is the electronic part alone, from the dipole in small static fields."}, "checks_against_measurements": ["On 1 measured peak cross section of a transition metal's compound, BEB on Hartree–Fock's levels is off by 0.30 Å² (2.0%), but that is too few to judge. BEB on G₀W₀'s levels is off by 9.7%.", "The rates, and the cross sections away from the peak, aren't checked.", "On 23 measured first photoelectron bands of transition metals' compounds (mostly closed shells), G₀W₀ is off by a mean of 0.25 eV (2.6%) and at most 0.7 eV, which passes the limit of 5% that was set beforehand. Their deeper levels aren't checked.", "On 16 measured polarisabilities (of hydrides, halides, three metallocenes and OsO4), ωB97M-V is off by a mean of 0.31 Å³ (3.6%), which passes the limit of 6% that was set beforehand, as do its trends. It had no case like this one, so this counts as unchecked."], "doubts": ["Some of these results are doubtful; see the notes after them."], "vertical_ionisation_energy_eV": {"ωB97M-V": 10.69, "PBE0-D3(BJ)": 10.48, "r²SCAN-D4": 10.28, "B2GP-PLYP-D3(BJ)": 13.86}, "Hartree–Fock_orbitals_[binding_eV,kinetic_eV,electrons]": [[12.6, 54.1, 2, "moved to the ionisation energy"], [12.9, 48.2, 2], [13.8, 65.3, 2], [13.9, 55.2, 2], [14.3, 42.1, 2], [14.5, 62.6, 2], [14.9, 41.3, 4], [15.1, 34.9, 2], [15.5, 57.8, 2], [16.1, 65.6, 2], [16.5, 58.2, 2], [17.1, 61.3, 2], [17.5, 55.9, 2], [17.9, 65.2, 2], [18.0, 75.2, 2], [19.0, 47.6, 2], [19.6, 60.5, 2], [22.3, 42.3, 2], [25.9, 35.3, 2], [28.8, 41.5, 2], [35.2, 86.9, 4], [36.9, 73.3, 4], [68.9, 85.1, 6], [104.4, 46.9, 2], [306.3, 435.9, 6], [561.0, 794.6, 8]], "BEB_cross_section_Å²": {"12 eV": 0.105, "15 eV": 0.625, "20 eV": 3.33, "30 eV": 8.32, "50 eV": 13.3, "70 eV": 15.0, "100 eV": 15.4, "200 eV": 13.2, "500 eV": 8.28, "1000 eV": 5.16}, "its_peak": {"eV": 94, "Å²": 15.4}, "BEB_rate_coefficient_for_Maxwellian_electrons_m³_per_s": {"kT = 2 eV": {"value": 1.1e-16, "with_the_methods'_highest_and_lowest_ionisation_energies": [6.2e-17, 1.3e-16]}, "kT = 3 eV": {"value": 1.3e-15, "with_the_methods'_highest_and_lowest_ionisation_energies": [9.5e-16, 1.4e-15]}, "kT = 5 eV": {"value": 1.2e-14, "with_the_methods'_highest_and_lowest_ionisation_energies": [9.9e-15, 1.2e-14]}, "kT = 10 eV": {"value": 8e-14, "with_the_methods'_highest_and_lowest_ionisation_energies": [7.2e-14, 8.1e-14]}}, "on_G₀W₀'s_levels": {"G₀W₀_levels_[binding_eV,kinetic_eV,electrons,make-up]": [[11.0, 61.4, 2, "74% O 2p"], [11.5, 58.1, 2, "62% O 2p, 20% C 2p"], [11.7, 65.0, 2, "89% O 2p"], [12.2, 59.6, 2, "79% O 2p"], [12.7, 61.9, 2, "85% O 2p"], [13.2, 41.2, 2, "49% C 2p, 26% H 1s"], [13.4, 46.9, 2, "44% O 2p, 30% C 2p"], [13.7, 46.2, 2, "38% O 2p, 36% C 2p"], [14.0, 47.3, 4, "36% C 2p, 29% O 2p"], [14.1, 70.2, 2, "53% O 2p, 22% Cr 3d"], [14.5, 65.5, 2, "42% O 2p, 28% Cr 3d"], [14.7, 77.3, 2, "51% O 2p, 21% Cr 3d"], [15.0, 76.6, 2, "54% O 2p, 31% Cr 3d"], [15.5, 59.3, 2, "40% O 2p, 27% C 2p"], [16.0, 46.4, 2, "45% C 2p, 22% O 2p"], [17.0, 45.0, 2, "42% C 2p, 31% O 2p"], [17.3, 63.3, 2, "65% O 2p"], [19.8, 44.0, 2, "26% C 2s, 26% H 1s"], [23.0, 36.2, 2, "48% C 2s, 32% H 1s"], [25.0, 43.5, 2, "52% C 2s, 21% H 1s"], [28.8, 88.6, 4, "84% O 2s"], [31.0, 73.5, 4, "70% O 2s"], [57.8, 83.5, 6, "97% Cr 3p", "DFT's"], [87.8, 45.9, 2, "96% Cr 3s", "DFT's"], [280.3, 435.5, 6, "99% C 1s", "DFT's"], [524.2, 793.8, 8, "100% O 1s", "DFT's"]], "BEB_cross_section_Å²": {"12 eV": 0.123, "15 eV": 1.4, "20 eV": 5.09, "30 eV": 10.8, "50 eV": 16.2, "70 eV": 18.0, "100 eV": 18.2, "200 eV": 15.4, "500 eV": 9.57, "1000 eV": 5.94}, "its_peak": {"eV": 89, "Å²": 18.3}, "BEB_rate_coefficient_for_Maxwellian_electrons_m³_per_s": {"kT = 2 eV": 2e-16, "kT = 3 eV": 2.2e-15, "kT = 5 eV": 1.7e-14, "kT = 10 eV": 1.1e-13}, "agreement": "Its first level, at 10.97 eV, is 3% above ωB97M-V's vertical ionisation energy. Its peak is 19% above that on Hartree–Fock's levels, and its rate at kT = 3 eV is 63% above theirs."}, "in_ωB97M-V": {"dipole_moment_D": 2.78, "mean_polarisability_Å³": 13.0}, "atoms_in_ωB97X-D3(BJ)_Å": "Cr 0.000 0.000 0.000; O -0.561 -0.728 -1.240; O -1.101 0.796 0.736; O 0.687 -1.150 1.134; H 0.988 -1.979 0.736; C 2.429 3.144 -0.724; C 1.543 2.313 0.191; C 2.202 1.970 1.519; O 1.213 1.104 -0.525; H 2.664 4.109 -0.247; H 1.923 3.340 -1.680; H 3.373 2.615 -0.927; H 0.591 2.842 0.376; H 2.467 2.893 2.057; H 1.528 1.382 2.160; H 3.120 1.386 1.352", "notes_on_the_results": {"doubts": ["The double hybrid lies 3.17 eV outside the other functionals' range for the vertical ionisation energy. Either side may be wrong, as where one determinant describes a species badly.", "In the reference determinant of B2GP-PLYP-D3(BJ), CrO2(OH)(OiPr)⁺ at the neutral's structure is a mixture of spins (⟨S²⟩ is 1.90, against 0.75 for a pure doublet), which makes B2GP-PLYP-D3(BJ) less sure."]}, "run_times": ["ωB97X-D3(BJ) relaxations of a neutral species, with its vibrations, and its single points in four functionals and with spin–orbit coupling, and its ions at that structure, its Hartree–Fock orbitals and its dipole in small fields, in PySCF (16 atoms): 1,377 s on 8 vCPUs (AMD EPYC).", "ωB97X-D3(BJ) single points of a neutral and its cation, with the neutral's Hartree–Fock orbitals and G0W0 levels, in PySCF (16 atoms): 432 s on 8 vCPUs (AMD EPYC)."]}